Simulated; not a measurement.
{"formula": "Ag4Zn5Ga2", "space_group": "C2/m", "property": "orbital make-up of the electronic states", "method": {"name": "r²SCAN, with Löwdin's projections of the states", "program": "our DFT code", "known_error": "In our tests on 61 crystals, our DFT code and VASP agreed within 0.05 eV on a centre and 1 point on a share nine times in ten, but another choice of orbitals often changes a share by 10 to 60% of itself, and typically moves a centre by 0.1 eV, or by 0.3 for an early metal's d and 0.7 for a metal's p."}, "notes": ["Our DFT code projects the states on free atoms' orbitals, made orthogonal by Löwdin's method, and our own script averages over energy, so counts and shares are approximate.", "A shell's centre is the mean energy of the middle 80% of its filled states, over all its element's atoms, and its marks are the means around their 10% and 90% points. Its count includes its share of the bonds, so a formally empty shell has one too.", "In our tests against measurement (in arXiv:1505.05245 and arXiv:2007.11150), r²SCAN put the d states of Zn and Cd 1.6 to 3.2 eV too high.", "Energies are from the Fermi level, and states are counted down to −12 eV, or −17 for Zn 3d, Ga 4s and Ga 4p. A shell may have gaps between its marks, so its centre is a mean and needn't be a level. Weight in a distant band can pull a mark far out, and the centre too.", "Densities of states are of both spins, and are converged to about 5%, except beside narrow peaks and in dips. Those at the Fermi level are averaged over about 0.1 eV, so beside a steep edge they take in its tail."], "caution": "Some of these results are doubtful; see the notes after them.", "structure": {"cell": {"a": 18.415, "b": 2.925, "c": 6.653, "beta": 93.24}, "sites": [["Ag", "4i", 0.0916, 0, 0.6866], ["Ag", "4i", 0.4549, 0, 0.6701], ["Zn", "2a", 0, 0, 0], ["Zn", "4i", 0.3152, 0, 0.5388], ["Zn", "4i", 0.3691, 0, 0.9706], ["Ga", "4i", 0.2307, 0, 0.8262]], "relaxed_in": "r²SCAN", "starting_structure": "a calculated one from the Alexandria database"}, "values": {"filled_shells": {"Ag 4d": {"electrons_per_atom": 9.9, "centre_eV": -5.17, "lower_mark_eV": -6.5, "upper_mark_eV": -3.9}, "Zn 3d": {"electrons_per_atom": 10.0, "centre_eV": -7.74, "lower_mark_eV": -8.1, "upper_mark_eV": -7.1}, "Ga 4s": {"electrons_per_atom": 1.4, "centre_eV": -6.3, "lower_mark_eV": -10.5, "upper_mark_eV": -1.4}, "Ga 4p": {"electrons_per_atom": 2.8, "centre_eV": -4.04, "lower_mark_eV": -8.6, "upper_mark_eV": -0.7}}, "states_at_the_fermi_level_per_eV_per_atom": 0.24, "mean_states_per_eV_per_atom_in_ranges_from_the_fermi_level": {"−1.5 to 0 eV": 0.29, "−0.3 to 0 eV": 0.24, "0 to 0.3 eV": 0.25, "0 to 1.5 eV": 0.25}, "shares_at_the_fermi_level_percent": {"Ga 4p": 24, "Ga 4s": 7, "Ag 4d": 5, "Zn 3d": 1, "the rest": 63}, "states_at_the_fermi_level_per_eV_per_atom_of_its_element": {"Ag 4d": 0.036, "Zn 3d": 0.006, "Ga 4s": 0.09, "Ga 4p": 0.32}}, "ground_state": {"method": "r²SCAN", "program": "our DFT code", "energy_above_hull_meV_per_atom": 69, "magnetic_order": "none"}, "notes_on_the_results": {"notes": ["Within 1.5 eV of the Fermi level the density of states, per eV and atom and averaged over about 0.1 eV, is highest (0.32) at −0.75 eV. Within 1.5 eV of the Fermi level it is lowest (0.22) at +0.65 eV.", "The rest of the states lies in shells that aren't named, such as most elements' outer s, or in no orbital, as between the atoms. At the Fermi level it is so large that the named shells are a poor description. Most metals' empty p shells aren't projected on, so their neighbours' counts and shares take in part of that weight."]}, "run_times": {"this_property": ["Our DFT code, r²SCAN single point with density of states (11 atoms, 864 k-points, 5,290-point k-mesh for the density of states): 3.6 min on 16 vCPUs (Intel Xeon)."]}}